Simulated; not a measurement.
{"formula": "MnPS3", "space_group": "R-3", "property": "lattice thermal conductivity", "of": {"temperature_K": 300}, "method": {"name": "the phonons' Boltzmann equation with three-phonon, four-phonon and isotope scattering but none by spins, and wave-like tunnelling between branches, on forces from r²SCAN+rVV10", "program": "The DFT code, phono3py 4.13 and FourPhonon 1.3, with our own scripts for the force constants", "known_error": "In our test of r²SCAN+rVV10 near 300 K on 14 crystals of layers or chains, and none of molecules, it was typically a factor of 1.4 from the measured value, and mostly too high. None of those was a metal or a magnet, or held hydrogen."}, "notes": ["The crystal is taken as perfectly ordered, and any mixing of its elements on one kind of site, as in a solid solution, would usually lower the conductivity, and greatly if their masses differ widely.", "The conductivity is a mean over directions, for the perfect lattice as it is at 0 K, whether or not that survives to this temperature.", "The force constants were fitted to the forces in 142 randomly displaced supercells, with Born charges found by perturbation theory with PBEsol+U, on the crystal as relaxed in that, with a U of 3.9 eV on Mn.", "Across weak bonds the value is the least sure: in three layered crystals, other random supercells moved it by 11 to 24%, and the ratio of the best direction to the worst by up to 37%.", "The forces are those of the antiferromagnetic state that was calculated, at 0 K. Heat that the spins carry is left out, and so is their scattering of phonons. That scattering would lower the lattice's part, above all where the spins are disordered. In our test at 300 K, MnF₂, MnO and MnTe, and NiO and Fe₂O₃ with a U, came out at 0.7 to 1.4 times their measured conductivities, but Cr₂O₃ at 3.4 times.", "The strongest bonds set the cubic forces' share, which says little of a loosely held atom.", "The carriers' medians are weighted by the heat that each mode carries, and that of the free path needn't be the product of the other two. These medians follow whichever modes still carry the heat, so more scattering can raise them.", "The carriers' speed along a direction is only its part that way, and the figures that name no direction are of the mean.", "Branches are counted from the lowest at each wavevector.", "The phonons' mesh has 1,089 wavevectors, and a listed mode's share of the heat is that of all its equivalent wavevectors together. The modes nearest Γ also stand for the longer waves that the mesh misses, so their shares, and those of the lowest frequencies, depend on the mesh.", "Tunnelling between branches is in the conductivity, and is left out of the shares of the heat and of the medians.", "The heat capacity and the diffusivity too are the vibrations' alone.", "Wavevectors q are in the reciprocal axes of the conventional cell.", "The remaining notes are on the crystal's structure and ground state.", "Without a U, the gap in r²SCAN+rVV10 of a compound with moments on an open d shell can be several times too narrow.", "r²SCAN+rVV10 can choose the wrong magnetic order, or give one to a crystal that really has none."], "values": {"conductivity_W_per_m_K": 4.7, "conductivity_by_axis_W_per_m_K": {"a": 6.2, "b": 6.2, "c": 1.6}, "isotopically_pure_conductivity_W_per_m_K": 4.7, "conductivity_in_100_nm_grains_W_per_m_K": 3.0, "conductivity_by_axis_within_one_100_nm_grain_W_per_m_K": {"a": 4.1, "b": 4.1, "c": 0.79}, "frequency_below_which_heat_is_carried_in_100_nm_grains_cm-1": {"50%": 61, "90%": 122}, "percent_of_heat_by_the_lowest_three_branches_in_100_nm_grains": 74, "lattice_thermal_diffusivity_mm2_per_s": 2.7, "isochoric_heat_capacity_MJ_per_m3_K": 1.75, "heat_carriers": {"median_free_path_nm": 46, "median_speed_km_per_s": 3.2, "median_lifetime_ps": 13, "percent_of_heat_capacity_that_carries_half_the_heat": 1.0}, "heat_carriers_along_the_best_direction": {"median_speed_km_per_s": 2.9, "median_lifetime_ps": 11, "percent_of_heat_capacity_that_carries_half_the_heat": 0.62}, "heat_carriers_along_the_worst_direction": {"median_speed_km_per_s": 1.9, "median_lifetime_ps": 67, "percent_of_heat_capacity_that_carries_half_the_heat": 0.06}, "frequency_below_which_heat_is_carried_cm-1": {"50%": 47, "90%": 104}, "percent_of_heat_by_frequency_cm-1": {"0 to 20": 5, "20 to 40": 34, "40 to 60": 23, "60 to 80": 18, "80 to 100": 10, "100 to 120": 4, "120 to 140": 2, "over 140": 4}, "percent_of_heat_by_branch": {"1": 24, "2": 25, "3": 31, "4": 10, "5": 1, "6": 1, "7 to 30": 7}, "modes_that_carry_the_most_heat": [{"branch": 3, "at": "q = (1/11, 0, 0)", "equivalent_wavevectors": 6, "frequency_cm-1": 35, "speed_km_per_s": 5.9, "lifetime_ps": 33, "percent_of_heat": 5.3}, {"branch": 3, "at": "q = (1/11, 0, 1/3)", "equivalent_wavevectors": 6, "frequency_cm-1": 37, "speed_km_per_s": 5.6, "lifetime_ps": 26, "percent_of_heat": 3.3}, {"branch": 3, "at": "q = (0, 1/11, 1/3)", "equivalent_wavevectors": 6, "frequency_cm-1": 37, "speed_km_per_s": 5.6, "lifetime_ps": 26, "percent_of_heat": 3.3}, {"branch": 2, "at": "q = (1/11, 0, 0)", "equivalent_wavevectors": 6, "frequency_cm-1": 21, "speed_km_per_s": 3.5, "lifetime_ps": 42, "percent_of_heat": 2.4}, {"branch": 1, "at": "q = (0, 1/11, 1/3)", "equivalent_wavevectors": 6, "frequency_cm-1": 20, "speed_km_per_s": 2.7, "lifetime_ps": 72, "percent_of_heat": 2.1}, {"branch": 1, "at": "q = (1/11, 0, 1/3)", "equivalent_wavevectors": 6, "frequency_cm-1": 20, "speed_km_per_s": 2.7, "lifetime_ps": 72, "percent_of_heat": 2.1}, {"branch": 3, "at": "q = (0, 0, 1/3)", "equivalent_wavevectors": 2, "frequency_cm-1": 19, "speed_km_per_s": 3.2, "lifetime_ps": 120, "percent_of_heat": 2.0}, {"branch": 2, "at": "q = (0, 1/11, 1/3)", "equivalent_wavevectors": 6, "frequency_cm-1": 22, "speed_km_per_s": 3.3, "lifetime_ps": 36, "percent_of_heat": 1.6}], "heat_capacity_weighted_anharmonic_linewidth_percent_of_frequency": 2.0, "cubic_forces_at_classical_thermal_displacements_percent_of_harmonic": 16, "four_phonon_percent_of_heat_carrying_phonons_scattering": 8, "tunnelling_percent_of_conductivity": 3}, "measured": ["Measured on MnPS3 (C2/m): thermal conductivity 1.1 W/(m K) (single crystal, along c, 300 K, time-resolved magneto-optical Kerr effect).", "Measured on MnPS3 (C2/m): thermal conductivity 6.3 W/(m K) (single crystal, in the basal plane, 300 K, time-resolved magneto-optical Kerr effect)."], "structure": {"cell": {"a": 6.033, "c": 19.335}, "sites": [["Mn", "6c", 0, 0, 0.1671], ["P", "6c", 0, 0, 0.4431], ["S", "18f", 0.0014, 0.3263, 0.5835]], "relaxed_in": "r²SCAN+rVV10", "starting_structure": "a calculated one from the Alexandria database"}, "ground_state": {"method": "r²SCAN+rVV10", "program": "dft", "energy_above_hull_meV_per_atom": 0, "magnetic_order": "antiferromagnetic"}, "notes_on_the_results": {"notes": ["The conductivity would be 10% higher without four-phonon scattering, and 3% lower in the relaxation-time approximation.", "Our own correction for the longest sound waves, which phono3py's mesh samples poorly, gives 10% of the conductivity.", "The grains' walls are taken to scatter every phonon. The conductivity in grains includes 0.15 W/(m K) of tunnelling, which was calculated again with the walls' scattering added to the modes' widths. The values by axis within one grain include tunnelling.", "Tunnelling isn't calculated again for the mean values without four-phonon scattering and with one isotope of each element, but is held at 0.15 W/(m K).", "By the fitted force constants, the lowest optical mode at Γ is 79 cm⁻¹, with 70% of its kinetic energy on Mn and 30% on S; and the lowest mode of the waves that double the cell, at q = (0, 0, 3/2), is 28 cm⁻¹, moving the atoms mostly perpendicular to c, with 51% of its kinetic energy on S, 33% on Mn and 17% on P. Under 40 cm⁻¹ the fit can be off by tens of cm⁻¹, and can hide a weak instability. A mode can be low because its atoms are heavy, so these shares needn't show which atom is held most loosely.", "A separate calculation of its harmonic spectrum, by frozen waves, found no imaginary mode at its own wavevectors."]}, "run_times": {"this_property": ["Drawing of randomly displaced supercells: 1 s on 4 vCPUs (AMD EPYC).", "r²SCAN+rVV10 single point, 146 runs (spin-polarised): from 10 s (40 atoms, 9 k-points) to 28 s (50 atoms, 9 k-points) on 16 vCPUs (AMD EPYC), summing to 38 min.", "PBEsol+U single point (10 atoms, 4×4×4 k-mesh, spin-polarised): 9 s on 4 vCPUs (AMD EPYC).", "PBEsol+U relaxation (10 atoms, 4×4×4 k-mesh, spin-polarised, 7 steps): 28 s on 4 vCPUs (AMD EPYC).", "PBEsol+U relaxation (10 atoms, 196 k-points, spin-polarised, 2 steps): 8 s on 16 vCPUs (AMD EPYC).", "PBEsol+U single point with band energies, 3 runs (10 atoms, 196 k-points, spin-polarised): from 10 s to 12 s (both of those: bands at 45 k-points) on 16 vCPUs (AMD EPYC), summing to 33 s.", "PBEsol+U DFPT permittivity and Born charges with their ground state (10 atoms, 81 k-points, further k-points of its own for the field's response, spin-polarised): 23 s on 16 vCPUs (AMD EPYC).", "phono3py and FourPhonon, phonon Boltzmann transport with three-phonon scattering and randomly sampled four-phonon processes, after a fit of force constants to given forces (10 atoms, 1,089 three-phonon q-points): 6.6 min on 16 vCPUs (AMD EPYC).", "Together these used 12 vCPU-hours."]}}